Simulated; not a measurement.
{"formula": "La6Ir2O", "space_group": "P2_1/c", "property": "surface energy and work function", "of": {"face": "(0 0 1)", "termination": "half a plane of O, with 2 La at 0.66 Å beneath it as cut"}, "method": {"name": "r²SCAN on a slab", "program": "dft", "known_error": "In our r²SCAN tests, work functions were 0.2 eV too low on average and up to 0.7 (37 faces of 16 crystals), and five elements' mean surface energies within 21% of measurement; compounds' are untested."}, "notes": ["The surface stress is rough: in our test on one face of a metal, it went from 0.8 to 1.9 N/m with the mesh and the thickness.", "The cut leaves half of one plane on each side, and a face that ends in a whole plane can have very different values.", "The cut breaks 28.5 La–La (3.64 to 4.03 Å), 6.1 La–O (2.52 to 2.69 Å) and 4.1 La–Ir (3.38 Å) bonds per nm², for the two new faces together.", "The slab is bare and stoichiometric. A learned potential (PET-OMat) chose its cut and starting positions, from which r²SCAN relaxed it. A reconstruction may have been missed, and no other thickness was tried.", "The values leave out spin–orbit coupling."], "caution": "The crystal's structure or ground state is in some doubt; see the notes after the results.", "values": {"surface_energy_J_per_m2": 0.75, "work_function_eV": 2.52, "tensile_surface_stress_averaged_over_directions_N_per_m": 0.2, "outer_atoms_move_out_from_slab_middle_A": {"O": -0.46}}, "structure": {"cell": {"a": 6.713, "b": 7.318, "c": 11.991, "beta": 122.04}, "sites": [["La", "4e", 0.1133, 0.179, 0.438], ["La", "4e", 0.2525, 0.6581, 0.4313], ["La", "4e", 0.3652, 0.0481, 0.2366], ["Ir", "4e", 0.1817, 0.1083, 0.7352], ["O", "2a", 0, 0, 0]], "relaxed_in": "r²SCAN", "starting_structure": "a calculated one from the Alexandria database", "slab": {"atoms": 72, "thickness_A": 20.3, "surface_cell": {"a": 7.32, "b": 13.43, "gamma": 90.0}}}, "ground_state": {"method": "r²SCAN", "program": "dft", "energy_above_hull_meV_per_atom": 30, "magnetic_order": "none"}, "notes_on_the_results": {"notes": ["Another cut of this face gives 0.75 J/m², as the mean of its two sides.", "The remaining notes are on the crystal's structure and ground state.", "Started from a learned potential's guess instead, DFT relaxes the crystal into another form, with space group P2_1/c and 27.93 Å³ per atom, which is 4 meV per atom lower."]}, "run_times": {"this_property": ["The learned potential PET-OMat, first guess at the structure, which DFT may not use (18 atoms): 10 s on 4 vCPUs (AMD EPYC).", "The learned potential PET-OMat, screening and relaxations of candidate slabs, 3 runs (at most 112 atoms): from 62 s (1 face) to 4.2 min (14 faces) on 16 vCPUs, summing to 7.4 min.", "r²SCAN relaxation in a fixed cell, 5 runs (cell with vacuum): from 2.6 min (36 atoms, 24 k-points, 8 steps) to 6.7 min (72 atoms, 12 k-points, 10 steps) on 16 vCPUs (AMD EPYC), summing to 23 min.", "r²SCAN single point, 8 runs: from 65 s (18 atoms, 486 k-points) to 4.7 min (72 atoms, 24 k-points, cell with vacuum) on 16 vCPUs (AMD EPYC), summing to 20 min.", "r²SCAN single point (18 atoms, 504 k-points): 2.8 min on 4 vCPUs (Intel Xeon 6975P-C).", "r²SCAN single point (36 atoms, 280 k-points): 7 s on one H100 GPU.", "Together these used 14 vCPU-hours and 7 s of an H100.", "These runs were for 5 cuts of its faces together."]}}